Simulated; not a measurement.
{"formula": "Ag2(NH3)4SO4", "space_group": "P-42_1c", "property": "band gap under pressure", "method": {"name": "r²SCAN+rVV10, from cells of slightly less and more volume with the shape and atoms relaxed, at 0 K", "program": "dft", "known_error": "In our tests of r²SCAN on nine mostly stiff crystals without moments, the gap's dE/d ln V was on average 1.0 eV from the measured one and its dE/dP 7 meV per GPa, though a soft crystal's error per GPa can be many times that."}, "notes": ["Its molecules, chains or layers are only weakly bound to one another, so the modulus, and any slope per GPa, is rough.", "The remaining notes are on the crystal's structure and ground state.", "r²SCAN+rVV10 puts Cu's and Ag's filled d levels too high, so such a compound's gap is typically 0.6 to 1.1 eV too narrow, and can close."], "caution": "Some of these results are doubtful; see the notes after them.", "values": {"gap_slope_with_pressure_meV_per_GPa": -15.8, "gap_slope_with_log_volume_eV": 0.49, "least_direct_gap_slope_with_log_volume_eV": 0.49, "hydrostatic_bulk_modulus_GPa": 31.1}, "structure": {"cell": {"a": 8.359, "c": 6.253}, "sites": [["Ag", "4d", 0, 0.5, 0.0097], ["O", "8e", 0.0595, 0.1327, 0.1361], ["N", "8e", 0.1129, 0.7256, 0.4924], ["H", "8e", 0.0659, 0.7869, 0.3653], ["H", "8e", 0.1021, 0.7952, 0.626], ["H", "8e", 0.2322, 0.7072, 0.4645], ["S", "2a", 0, 0, 0]], "relaxed_in": "r²SCAN+rVV10", "starting_structure": "a measured one from the Crystallography Open Database"}, "ground_state": {"method": "r²SCAN+rVV10", "program": "dft", "energy_above_hull_meV_per_atom": 43, "band_gap_eV": 3.09, "magnetic_order": "none"}, "notes_on_the_results": {"notes": ["With 2% less and more volume (steps of 0.02 in ln V), and the shape and atoms relaxed, the pressure changes by +0.66 and −0.59 GPa, which is a bulk modulus of 31.1 GPa. Each 1% of volume changes a by 0.43% and c by 0.15%.", "The r²SCAN+rVV10 gap changes by −9 meV when squeezed and by +10 meV when stretched, so dE/d ln V is 0.49 eV and dE/dP is −15.8 meV per GPa.", "The gap stays direct, so the least direct gap has nearly the same slope.", "A slope of under 1 eV in the volume is within the method's error, so even its sign is unsure."]}, "run_times": {"this_property": ["r²SCAN+rVV10 relaxation in a fixed cell, 5 runs (46 atoms, 96 k-points): from 20 s (2 steps) to 41 s (5 steps) on 16 vCPUs, summing to 2.5 min.", "r²SCAN+rVV10 single point with band energies, 3 runs (46 atoms, 24 k-points, bands at 30 k-points): 11 to 15 s each on 16 vCPUs (AMD EPYC), summing to 41 s.", "Together these used 50 vCPU-minutes."]}}